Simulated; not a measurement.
{"title": "The resistivity that dilute Si adds to Mo3Al", "method": "Plane-wave PAW DFT in our DFT code, at 570 eV with a Fermi–Dirac smearing of 0.1 eV. In a small cell of 64 sites, r²SCAN relaxed each defect from one or more shaken starts with no symmetry, and the lowest end was searched for lower electronic and magnetic states in each functional but LAK, which is run without spin, and only where r²SCAN finds no moment. A moment that gains under 0.01 eV is dropped. That form, and up to two within 0.2 eV of it, were then relaxed with their symmetry held in a large cell of 216 sites at the crystal's own lattice, which chose between them. The resistivity is that of a lone defect in the infinite metal, to all orders in the large cell's self-consistent potential (on 3×3×3 k-points), and is averaged over its equivalent sites and orientations. One at.% is one defect for each 100 of the crystal's atoms. PBEsol, RPBE and LAK take the same structure, scaled to their own volume of the crystal. It's the cold, dilute limit, with no phonons, clusters or Kondo effect, and with no spin–orbit coupling unless that is named.", "our tests": "In our r²SCAN tests on about ten symmetric defects in six good metals, a denser mesh or a smearing of 0.04 eV changed the resistivity by at most 2%, and a cell of half the size by at most 4% (or 5% for one very weak scatterer). On 28 impurities' places, about twice as many fresh starts of the same kinds found nothing lower by more than about 0.01 eV, but other kinds of start often did. The functionals' spread is no bound on the error. Where H, B, C, N, O, F, P, S, Cl or Ar stands for a host atom, it was also searched from farther off that site. That found a lower form or pair at about one site in five, as their records say. Other guests had that search only in a few roomy hosts. About 600 of the searched sites also had a wider search in VASP, which led to a still lower form or pair at about 4% of them, so some of the rest probably have one too.", "lab check": "This method passed its lab check on elemental metals. The main method differed from the measured residual resistivities of 67 solutes and vacancies, in 12 elemental metals, by 30% on average, where our limit for passing is 35%. The 6 vacancies were off by a factor of 1.6 on average (5 too high), and the 12 solutes in cobalt by a factor of 1.6 on average (11 too low). The worst was a magnetic solute, too low by a factor of 4.9 in r²SCAN, but within a quarter in three other functionals. The main method differed from 6 less certain values, among them Ru's only two, by a factor of 2.3 on average. We found no measurement for Rh, Ir or a compound.", "host": {"formula": "Mo3Al", "structure": "A15", "space group": "Pm-3n (223)", "a, b and c in r²SCAN, Å": [4.947, 4.947, 4.947]}, "defects": [{"defect": "Si on the Al site", "the added resistivity in the dilute limit, in µΩ·cm per at.%, as a mean over directions": {"r²SCAN": 1.18, "PBEsol": 1.02, "RPBE": 1.17, "LAK": 1.58}, "the methods' range, as % of their mean": 45, "that resistivity from the small cell, in r²SCAN": {"relaxed": 1.12, "with the host's atoms left on their sites": 0.875}, "the relaxed defect, in r²SCAN": {"nearest atoms' distances from it, Å (and those of their sites in the perfect crystal)": ["12 Mo at 2.75 (2.77)"], "largest move of a host atom, Å": 0.02, "swelling of the crystal at a fixed number of sites, Å³, from the stress": -2.4, "Bader charge, e": -0.65, "host atoms' median Bader charges, e": {"Al": 1.17, "Mo": -0.39}}, "search": {"starts": 1}}, {"defect": "Si on the Mo site", "the added resistivity in the dilute limit, in µΩ·cm per at.%, as a mean over directions": {"r²SCAN": 29.7, "PBEsol": 29.9, "RPBE": 30.1, "LAK": 29.4}, "the methods' range, as % of their mean": 2, "that resistivity from the small cell, in r²SCAN": {"relaxed": 29.5, "with the host's atoms left on their sites": 31.5}, "the relaxed defect, in r²SCAN": {"nearest atoms' distances from it, Å (and those of their sites in the perfect crystal)": ["2 Mo at 2.46 (2.47)", "4 Al at 2.75 (2.77)", "8 Mo at 3.02 (3.03)"], "largest move of a host atom, Å": 0.02, "swelling of the crystal at a fixed number of sites, Å³, from the stress": -1.5, "Bader charge, e": -0.66, "host atoms' median Bader charges, e": {"Al": 1.17, "Mo": -0.39}}, "search": {"starts": 1}, "doubts": ["Some of these results are doubtful; see the notes after them."], "notes_on_the_results": {"doubts": ["In r²SCAN it lies 0.6 eV above two separate defects, Si on the Al site and Al on the Mo site, so it's probably only metastable against parting into those."]}}], "where it sits": {"about": "Each place's energy over the lowest one's, in eV, with any host atom that it replaces returned to the crystal. Vibrations are left out, and this doesn't say how much dissolves. The energies depend on the host's chemical potentials, and are given at the two outer bounds, where one of its own point defects costs nothing. A compound that forms a second phase first can stop an eV or more short of either. A functional is left out if those defects lack it, or if in it they would form by themselves. A place that is lowest at both bounds is lowest at any composition, and otherwise these don't settle it.", "at the bound that is rich in Mo": {"on the Al site": {"r²SCAN": 0.0, "PBEsol": 0.0, "RPBE": 0.0}, "on the Mo site": {"r²SCAN": 3.41, "PBEsol": 3.31, "RPBE": 3.08}}, "at the bound that is rich in Al": {"on the Al site": {"r²SCAN": 0.0, "PBEsol": 0.0, "RPBE": 0.0}, "on the Mo site": {"r²SCAN": 0.65, "PBEsol": 0.59, "RPBE": 0.57}}, "halfway between those": {"on the Al site": {"r²SCAN": 0.0, "PBEsol": 0.0, "RPBE": 0.0}, "on the Mo site": {"r²SCAN": 2.03, "PBEsol": 1.95, "RPBE": 1.82}}}, "series": ["The resistivity of Si in place of an atom in conductors for wiring", "The resistivity of foreign atoms on the Al site of Mo3Al", "The resistivity of foreign atoms on the Mo site of Mo3Al"], "structures, in r²SCAN": {"crystal": {"primitive vectors, Å": [[4.9469, 0.0, 0.0], [0.0, 4.9469, 0.0], [0.0, 0.0, 4.9469]], "atoms, Å": ["Al 0 0 0", "Al 2.4735 2.4735 2.4735", "Mo 1.2367 0 2.4735", "Mo 3.7102 0 2.4735", "Mo 0 2.4735 1.2367", "Mo 0 2.4735 3.7102", "Mo 2.4735 3.7102 0", "Mo 2.4735 1.2367 0"], "supercell, in primitive vectors": [[3, 0, 0], [0, 3, 0], [0, 0, 3]]}, "Si on the Al site": {"place in the crystal, Å": [0.0, 0.0, 0.0], "nearest atoms, from there": ["Si 0 0 0", "Mo 1.234 0 2.453", "Mo 0 2.453 1.234", "Mo 2.453 1.234 0", "Mo 1.234 0 -2.453", "Mo 0 2.453 -1.234", "Mo 0 -2.453 1.234", "Mo 2.453 -1.234 0", "Mo 0 -2.453 -1.234", "Mo -1.234 0 2.453", "Mo -2.453 1.234 0", "Mo -1.234 0 -2.453", "Mo -2.453 -1.234 0", "Al 2.473 2.473 2.473", "Al 2.473 2.473 -2.473", "Al 2.473 -2.473 2.473", "Al 2.473 -2.473 -2.473", "Al -2.473 2.473 2.473", "Al -2.473 2.473 -2.473", "Al -2.473 -2.473 2.473", "Al -2.473 -2.473 -2.473"]}, "Si on the Mo site": {"place in the crystal, Å": [1.237, 0.0, 2.473], "nearest atoms, from there": ["Si 0 0 0", "Mo 2.463 0 0", "Mo -2.463 0 0", "Al -1.23 0 -2.462", "Al 1.23 2.462 0", "Al -1.23 0 2.462", "Al 1.23 -2.462 0", "Mo -1.236 2.459 -1.247", "Mo -1.236 2.459 1.247", "Mo 1.236 1.247 -2.459", "Mo 1.236 1.247 2.459", "Mo -1.236 -2.459 -1.247", "Mo -1.236 -2.459 1.247", "Mo 1.236 -1.247 -2.459", "Mo 1.236 -1.247 2.459", "Al 3.707 0 -2.465", "Al 3.707 0 2.465", "Al -3.707 2.465 0", "Al -3.707 -2.465 0", "Mo 3.699 2.475 -1.238", "Mo 3.699 2.475 1.238", "Mo 3.699 -2.475 -1.238", "Mo 3.699 -2.475 1.238", "Mo -3.699 1.238 -2.475", "Mo -3.699 1.238 2.475", "Mo -3.699 -1.238 -2.475", "Mo -3.699 -1.238 2.475"]}}, "run_times": ["r²SCAN relaxation of the perfect crystal in our DFT code (8 atoms): 12 s on 8 vCPUs (AMD EPYC).", "r²SCAN relaxations from several starts, without symmetry, in our DFT code, 2 runs (64 atoms): 582 to 692 s each on 16 vCPUs (Intel Xeon, Intel Xeon 6975P-C).", "r²SCAN search for lower electronic states in our DFT code, 2 runs (64 atoms): 318 to 670 s each on 16 vCPUs (Intel Xeon, Intel Xeon 6975P-C).", "PBEsol stresses of the perfect crystal, for its volume, in our DFT code (8 atoms): 11 s on 8 vCPUs (AMD EPYC).", "PBEsol search for lower electronic states in our DFT code, 2 runs (64 atoms): 246 to 458 s each on 16 vCPUs (Intel Xeon, Intel Xeon 6975P-C).", "RPBE stresses of the perfect crystal, for its volume, in our DFT code (8 atoms): 11 s on 8 vCPUs (AMD EPYC).", "RPBE search for lower electronic states in our DFT code, 2 runs (64 atoms): 148 to 349 s each on 16 vCPUs (AMD EPYC, Intel Xeon).", "r²SCAN relaxation in our DFT code, 2 runs (216 atoms): 181 to 497 s each on 16 vCPUs (Intel Xeon, Intel Xeon 6975P-C).", "r²SCAN residual resistivity in our DFT code, 6 runs (64 to 216 atoms): 59 to 779 s each on 16 vCPUs (AMD EPYC, Intel Xeon, Intel Xeon 6975P-C).", "PBEsol residual resistivity in our DFT code, 2 runs (216 atoms): 221 to 467 s each on 16 vCPUs (AMD EPYC 9R45, Intel Xeon).", "RPBE residual resistivity in our DFT code, 2 runs (216 atoms): 402 to 535 s each on 16 vCPUs (Intel Xeon 6975P-C).", "LAK stresses of the perfect crystal, for its volume, in our DFT code (8 atoms): 19 s on 8 vCPUs (AMD EPYC).", "LAK residual resistivity in our DFT code, 2 runs (216 atoms): 438 to 1,660 s each on 16 vCPUs (AMD EPYC, Intel Xeon).", "r²SCAN single point on the perfect supercell in our DFT code, 2 runs (64 to 216 atoms): 9 to 62 s each on 16 vCPUs (AMD EPYC).", "PBEsol single point on the perfect supercell in our DFT code (216 atoms): 30 s on 16 vCPUs (AMD EPYC).", "RPBE single point on the perfect supercell in our DFT code (216 atoms): 44 s on 16 vCPUs (AMD EPYC).", "r²SCAN stresses of the perfect crystal, for its volume, in our DFT code (8 atoms): 13 s on 8 vCPUs (AMD EPYC)."]}